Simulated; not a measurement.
{"formula": "SrVF5", "space_group": "P2_1/c", "property": "Bader charges", "method": {"name": "r²SCAN+U (U = 1 eV on V), with Bader's analysis of the density", "program": "our DFT code", "known_error": "In our tests on over 100 crystals, our DFT code's and VASP's mean charges of an element differed by 0.01 e in the median, and by about 0.3 e at most, in perchlorates, where our DFT code's match a calculation with all the electrons."}, "notes": ["A Bader charge is not an oxidation state: in a salt it's usually smaller, and in an alloy it also counts how the atoms share the space.", "Our own script averages the atoms' charges, and gives any maximum of the density on a bond between two like atoms of a non-metal or metalloid to those atoms.", "The remaining notes are on the crystal's structure and ground state.", "In our tests on five chlorides and bromides, the gap in r²SCAN with a U was up to 1.5 eV too narrow. We have tested no fluoride, whose gap may be several eV too narrow.", "r²SCAN+U can choose the wrong magnetic order, or give one to a crystal that really has none."], "caution": "The crystal's structure or ground state is in some doubt; see the notes after the results.", "values": {"mean_charges_e": {"Sr": 1.76, "V": 2.12, "F": -0.78}, "mean_basin_volumes_Å3": {"Sr": 16.4, "V": 7.8, "F": 13.9}}, "structure": {"cell": {"a": 7.061, "b": 7.251, "c": 14.702, "beta": 94.73}, "sites": [["Sr", "4e", 0.001, 0.1576, 0.138], ["Sr", "4e", 0.3087, 0.1612, 0.4156], ["V", "4e", 0.1897, 0.6846, 0.1256], ["V", "4e", 0.4934, 0.6193, 0.3369], ["F", "4e", -0.0048, 0.0099, 0.6069], ["F", "4e", 0.0284, 0.6876, 0.7059], ["F", "4e", 0.0454, 0.6742, 0.5349], ["F", "4e", 0.3032, 0.5049, 0.4059], ["F", "4e", 0.3021, 0.5538, 0.2305], ["F", "4e", 0.3135, 0.1603, 0.2438], ["F", "4e", 0.3115, 0.1946, 0.0683], ["F", "4e", 0.3477, 0.5782, 0.0417], ["F", "4e", 0.3557, 0.6623, 0.8495], ["F", "4e", 0.4029, 0.6351, 0.6485]], "relaxed_in": "r²SCAN+U (U = 1 eV on V)", "starting_structure": "a measured one from the Crystallography Open Database"}, "ground_state": {"method": "r²SCAN+U", "program": "our DFT code", "energy_above_hull_meV_per_atom": 0, "magnetic_order": "antiferromagnetic", "kind_of_order_is_decided_in_this_method": false}, "notes_on_the_results": {"notes": ["The remaining notes are on the crystal's structure and ground state.", "The magnetic order is undecided, since the lowest states are too close to rank with confidence.", "The gap depends on the order: in r²SCAN+U and on the same k-points, another state, with a net moment of 1.0 μB per formula unit, has a gap that is 0.06 eV narrower."]}, "run_times": {"this_property": ["Our DFT code, r²SCAN+U single point with Bader charges (56 atoms, 60 k-points, spin-polarised): 4.9 min on 16 vCPUs (AMD EPYC)."]}}